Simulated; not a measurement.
{"formula": "TiMoGaC", "space_group": "P6_3mc", "property": "orbital make-up of the electronic states", "method": {"name": "r²SCAN, with Löwdin's projections of the states", "program": "our DFT code", "known_error": "In our tests on 61 crystals, our DFT code and VASP agreed within 0.05 eV on a centre and 1 point on a share nine times in ten, but another choice of orbitals often changes a share by 10 to 60% of itself, and typically moves a centre by 0.1 eV, or by 0.3 for an early metal's d and 0.7 for a metal's p."}, "notes": ["Our DFT code projects the states on free atoms' orbitals, made orthogonal by Löwdin's method, and our own script averages over energy, so counts and shares are approximate.", "A shell's centre is the mean energy of the middle 80% of its filled states, over all its element's atoms, and its marks are the means around their 10% and 90% points. Its count includes its share of the bonds, so a formally empty shell has one too.", "Energies are from the Fermi level, and states are counted down to −17 eV. A shell may have gaps between its marks, so its centre is a mean and needn't be a level. Weight in a distant band can pull a mark far out, and the centre too.", "Densities of states are of both spins, and are converged to about 5%, except beside narrow peaks and in dips. Those at the Fermi level are averaged over about 0.1 eV, so beside a steep edge they take in its tail.", "The rest of the states lies in shells that aren't named, such as most elements' outer s, or in no orbital, as between the atoms. Most metals' empty p shells aren't projected on, so their neighbours' counts and shares take in part of that weight."], "values": {"filled_shells": {"Ti 3d": {"electrons_per_atom": 2.9, "centre_eV": -2.78, "lower_mark_eV": -7.1, "upper_mark_eV": -0.5}, "Mo 4d": {"electrons_per_atom": 5.1, "centre_eV": -3.32, "lower_mark_eV": -7.6, "upper_mark_eV": -0.6}, "Ga 4s": {"electrons_per_atom": 1.2, "centre_eV": -6.5, "lower_mark_eV": -9.2, "upper_mark_eV": -3.2}, "Ga 4p": {"electrons_per_atom": 2.2, "centre_eV": -3.2, "lower_mark_eV": null, "upper_mark_eV": -1.2}, "C 2p": {"electrons_per_atom": 3.2, "centre_eV": -4.72, "lower_mark_eV": -6.1, "upper_mark_eV": -3.0}}, "states_at_the_fermi_level_per_eV_per_atom": 0.41, "mean_states_per_eV_per_atom_in_ranges_from_the_fermi_level": {"−1.5 to 0 eV": 0.38, "−0.3 to 0 eV": 0.43, "0 to 0.3 eV": 0.36, "0 to 1.5 eV": 0.6}, "shares_at_the_fermi_level_percent": {"Mo 4d": 43, "Ti 3d": 38, "Ga 4p": 11, "C 2p": 4, "Ga 4s": 1, "the rest": 3}, "states_at_the_fermi_level_per_eV_per_atom_of_its_element": {"Ti 3d": 0.64, "Mo 4d": 0.71, "Ga 4s": 0.009, "Ga 4p": 0.19, "C 2p": 0.061}}, "structure": {"cell": {"a": 3.044, "c": 13.218}, "sites": [["Ti", "2b", "1/3", "2/3", 0], ["Mo", "2b", "1/3", "2/3", 0.3246], ["Ga", "2b", "1/3", "2/3", 0.6636], ["C", "2a", 0, 0, 0.414]], "relaxed_in": "r²SCAN", "starting_structure": "a calculated one from the Open Quantum Materials Database"}, "ground_state": {"method": "r²SCAN", "program": "our DFT code", "energy_above_hull_meV_per_atom": 18, "magnetic_order": "none"}, "notes_on_the_results": {"notes": ["Part of Ga 4p lies far down, among the s bands, which pull its lower mark down to −7.7 eV, so that isn't given as a value.", "Within 1.5 eV of the Fermi level the density of states, per eV and atom and averaged over about 0.1 eV, is highest (0.77) at +0.85 eV. Within 1.5 eV of the Fermi level it is lowest (0.28) at −0.80 eV."]}, "run_times": {"this_property": ["Our DFT code, r²SCAN single point with density of states (8 atoms, 507 k-points, 3,125-point k-mesh for the density of states): 44 s on 4 vCPUs (AMD EPYC)."]}}